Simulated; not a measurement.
{"formula": "Ba3TaN3Cl2", "space_group": "P6_3cm", "property": "orbital make-up of the electronic states", "method": {"name": "r²SCAN, with Löwdin's projections of the states", "program": "our DFT code", "known_error": "In our tests on 61 crystals, our DFT code and VASP agreed within 0.05 eV on a centre and 1 point on a share nine times in ten, but another choice of orbitals often changes a share by 10 to 60% of itself, and typically moves a centre by 0.1 eV, or by 0.3 for an early metal's d and 0.7 for a metal's p."}, "notes": ["Our DFT code projects the states on free atoms' orbitals, made orthogonal by Löwdin's method, and our own script averages over energy, so counts and shares are approximate.", "A shell's centre is the mean energy of the middle 80% of its filled states, over all its element's atoms, and its marks are the means around their 10% and 90% points. Its count includes its share of the bonds, so a formally empty shell has one too.", "What a shell has below the lowest energy that is counted, as in the 2s bands of N, O and F, is left out, so its count can be short.", "Energies are from the valence-band top, and states are counted down to −12 eV, or −17 for Ba 5p. A shell may have gaps between its marks, so its centre is a mean and needn't be a level. Weight in a distant band can pull a mark far out, and the centre too.", "The shares of the highest filled and the lowest empty state are means over any states that are degenerate with them. Those within 0.3 eV can differ, since a flatter band nearby can outweigh that state.", "The rest of the states lies in shells that aren't named, such as most elements' outer s, or in no orbital, as between the atoms. Most metals' empty p shells aren't projected on, so their neighbours' counts and shares take in part of that weight.", "The empty d shell of Ba is projected on for the shares, and not for the counts.", "The d shell of Ba is wide enough to take in part of the neighbours' states, so its weight in the filled states can be too high.", "These states are calculated without spin–orbit coupling, which would split Ba 5p and Ta 5d.", "The remaining notes are on the crystal's structure and ground state.", "The gap in r²SCAN is typically 20 to 30% too narrow, by our tests."], "values": {"filled_shells": {"Ba 5p": {"electrons_per_atom": 6.0, "centre_eV": -12.44, "lower_mark_eV": -13.4, "upper_mark_eV": -11.3}, "Ta 5d": {"electrons_per_atom": 3.1, "centre_eV": -2.51, "lower_mark_eV": -5.9, "upper_mark_eV": -1.5}, "N 2p": {"electrons_per_atom": 4.4, "centre_eV": -1.54, "lower_mark_eV": -3.2, "upper_mark_eV": -0.4}, "Cl 3p": {"electrons_per_atom": 5.7, "centre_eV": -4.21, "lower_mark_eV": -4.8, "upper_mark_eV": -3.1}}, "shares_within_0.3_eV_of_the_valence_band_top_percent": {"N 2p": 84, "Ba 5d": 10, "Cl 3p": 1, "the rest": 4}, "shares_within_0.3_eV_of_the_conduction_band_bottom_percent": {"Ba 5d": 83, "Ta 5d": 8, "N 2p": 5, "Cl 3p": 1, "the rest": 4}, "shares_of_the_highest_filled_state_percent": {"N 2p": 89, "Ba 5d": 5, "Ta 5d": 1, "the rest": 5}, "shares_of_the_lowest_empty_state_percent": {"Ba 5d": 83, "Ta 5d": 10, "N 2p": 4, "the rest": 3}}, "structure": {"cell": {"a": 15.079, "c": 6.407}, "sites": [["Ba", "6c", 0.1992, 0, 0], ["Ba", "12d", 0.1595, 0.4695, 0.4308], ["Ta", "6c", 0.423, 0, 0.9657], ["N", "6c", 0.4871, 0, 0.6896], ["N", "12d", 0.1143, 0.4035, 0.0072], ["Cl", "2a", 0, 0, 0.2488], ["Cl", "4b", "1/3", "2/3", 0.1893], ["Cl", "6c", 0.2293, 0, 0.4962]], "relaxed_in": "r²SCAN", "starting_structure": "a calculated one from the Materials Project"}, "ground_state": {"method": "r²SCAN", "program": "our DFT code", "energy_above_hull_meV_per_atom": 0, "magnetic_order": "none"}, "notes_on_the_results": {"notes": ["The highest energy at which Ba 5p holds most of the states is −11.00 eV, and the next band begins 5.75 eV above that."]}, "run_times": {"this_property": ["Our DFT code, r²SCAN single point with density of states, 2 runs (54 atoms, 36 k-points, 225-point k-mesh for the density of states): 4.9 to 5.9 min each on 16 vCPUs (AMD EPYC).", "Of these, the runs added for the analysis of the shells (methods run: r²SCAN) used 79 vCPU-minutes.", "Of these, the runs added for the analysis of the band edges (methods run: r²SCAN) used 95 vCPU-minutes.", "A calculation may also rest on runs that weren't added for it."]}}